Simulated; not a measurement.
{"formula": "CePm2SmN4", "space_group": "P2/m", "property": "relaxed structure and formation energy", "method": {"name": "r²SCAN", "program": "our DFT code", "known_error": "On compounds of trivalent lanthanides with 4f in the core in our tests, it missed measured volumes by 1.5% and five formation enthalpies by 0.1 eV per atom on average. Its competing phases and elements may have used any of our builds. Put on one zero, their energies agreed within 0.13 meV per atom in nine of ten, but about one magnetic run in fifty ended in another state."}, "notes": ["A learned potential took the relaxation's first steps, and DFT finished it. No distortion of lower symmetry was looked for, except any that an order of spins or orbitals brings, so the crystal may be unstable against one.", "The hull is built from a list of measured and predicted phases of these elements, in the same method. Most of those were relaxed by a learned potential and then loosely by DFT, which in a few left the potential's cell as it was.", "The density takes Pm's mass number as 145.", "The states at the Fermi level are averaged over about 0.1 eV.", "A label such as Pm1 counts that element's sites, in the structure's order.", "The formation energy is relative to fcc Ce, double hcp Pm, rhombohedral Sm and N₂ molecules.", "Our list of phases has no other structure of this formula, so none was compared.", "Pm and Sm are calculated as trivalent, with their 4f electrons held in the core, so those moments and levels are left out. Their PAW files are pslibrary's, regenerated with an added f projector that was set by agreement with VASP.", "Holding 4f in the core leaves false steps in formation energy from one lanthanide to the next. The energy above the hull mostly cancels these steps. r²SCAN leaves the 4f electron of trivalent Ce at the Fermi level, which can make an insulator a metal. A partly filled 4f shell has several states in r²SCAN, and a calculation can end in one that is up to 0.1 eV per atom above the lowest. A frozen 4f shell overstates the lanthanides' contraction.", "Promethium has no stable isotope, so this crystal is radioactive.", "The moment on Ce is the spin alone, without the orbital moment, which opposes the spin and is usually larger."], "caution": "Some of these results are doubtful; see the notes after them.", "structure": {"cell": {"a": 6.209, "b": 3.591, "c": 6.211, "beta": 109.34}, "sites": [["Ce", "1a", 0, 0, 0], ["Pm", "1f", 0, 0.5, 0.5], ["Pm", "1g", 0.5, 0, 0.5], ["Sm", "1e", 0.5, 0.5, 0], ["N", "2m", 0.2474, 0, 0.7558], ["N", "2n", 0.2452, 0.5, 0.2435]], "relaxed_in": "r²SCAN", "before_relaxation": {"source": "a calculated one from the Alexandria database", "space_group": "P2/m", "cell": {"a": 6.209, "b": 3.596, "c": 6.212, "beta": 109.33}, "sites": [["Ce", "1a", 0, 0, 0], ["Pm", "1f", 0, 0.5, 0.5], ["Pm", "1g", 0.5, 0, 0.5], ["Sm", "1e", 0.5, 0.5, 0], ["N", "2m", 0.2451, 0, 0.7573], ["N", "2n", 0.242, 0.5, 0.2407]]}}, "values": {"formation_energy_eV_per_atom": -1.71, "energy_above_hull_meV_per_atom": 2, "band_gap_eV": 0.0, "states_at_fermi_level_per_eV_per_atom": 0.51, "unenhanced_sommerfeld_coefficient_mJ_per_K2_per_mol_of_atoms": 1.2, "density_g_per_cm3": 8.09, "volume_Å3_per_atom": 16.33, "magnetic_order_without_the_4f_moments_of_Pm_and_Sm": "ferromagnetic", "kind_of_order_is_decided_in_this_method": false, "net_moment_without_the_4f_moments_of_Pm_and_Sm_μB_per_formula_unit": 0.48, "dimensions_of_bonding": 3, "is_polar": false, "nearest_neighbours_Å": {"Ce–N": 2.49, "Sm–N": 2.53, "Pm–N": 2.54}, "neighbours": {"Ce": "6 N (2 at 2.49 and 4 at 2.51 Å), 4 Sm at 3.59 Å, 6 Pm at 3.59 Å and 2 Ce at 3.59 Å [CeN₆ octahedron]", "Pm1": "6 N (2 at 2.54 and 4 at 2.55 Å), 6 Pm at 3.59 Å, 4 Ce at 3.59 Å and 2 Sm at 3.59 Å [PmN₆ octahedron]", "Pm2": "6 N (4 at 2.57 and 2 at 2.58 Å), 6 Pm at 3.59 Å, 4 Sm at 3.59 Å and 2 Ce at 3.59 Å [PmN₆ octahedron]", "Sm": "6 N at 2.53 Å, 4 Ce at 3.59 Å, 6 Pm at 3.59 Å and 2 Sm at 3.59 Å [SmN₆ octahedron]", "N1": "1 Ce at 2.49 Å, 2 Sm at 2.53 Å and 3 Pm (2 at 2.55 and 1 at 2.58 Å)", "N2": "2 Ce at 2.51 Å, 1 Sm at 2.53 Å and 3 Pm (1 at 2.54 and 2 at 2.57 Å)"}, "lowest_mixture_of_other_formulas": [{"formula": "CePm2N3", "space_group": "C2/c", "share_of_atoms": 0.6, "formation_energy_eV_per_atom": -1.697, "structure_is_from": "Alexandria"}, {"formula": "CeSm5N6", "space_group": "C2/m", "share_of_atoms": 0.3, "formation_energy_eV_per_atom": -1.754, "structure_is_from": "Alexandria"}, {"formula": "PmN", "space_group": "Fm-3m", "share_of_atoms": 0.1, "formation_energy_eV_per_atom": -1.671, "structure_is_from": "the Materials Project"}], "energy_above_that_mixture_meV_per_atom": 2}, "notes_on_the_results": {"notes": ["Through its 6 N, Ce shares edges with 2 Ce, 6 Pm and 4 Sm, and corners with 6 Pm. Through its 6 N, Pm1 shares edges with 4 Ce, 6 Pm and 2 Sm, and corners with 6 Sm. Through its 6 N, Pm2 shares edges with 2 Ce, 6 Pm and 4 Sm, and corners with 6 Ce. Through its 6 N, Sm shares edges with 4 Ce, 6 Pm and 2 Sm, and corners with 6 Pm.", "The magnetic order is undecided, since the lowest states are too close to rank with confidence. DFT often gives a metal weak moments, outside its 4f shells, that the real one lacks, so this one's may not be real. In the real crystal, ordered 4f spins can induce such weak moments, and set their order."]}, "run_times": {"relaxation_and_ground_state": ["The learned potential PET-OMat, first guess at the structure, which DFT may not use (8 atoms): 6 s on 4 vCPUs (AMD EPYC).", "Our DFT code, r²SCAN single point, 6 runs (8 atoms): from 16 s (240 k-points, spin-polarised, light settings) to 29 s (256 k-points, spin-polarised, light settings) on 4 vCPUs (Intel Xeon), summing to 2.0 min.", "Our DFT code, r²SCAN single point, 14 runs (spin-polarised): from 8 s (16 atoms, 120 k-points, light settings) to 1.8 min (16 atoms, 336 k-points) on 16 vCPUs, summing to 6.3 min.", "Our DFT code, r²SCAN relaxation (8 atoms, 288 k-points, spin-polarised, 7 steps): 42 s on 16 vCPUs (Intel Xeon).", "Our DFT code, r²SCAN single point with band energies (8 atoms, 672 k-points, bands at 446 k-points, spin-polarised): 22 s on 16 vCPUs (Intel Xeon).", "Together these used 2.1 vCPU-hours."]}}